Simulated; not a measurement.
{"step": "SiCl3* → SiCl2* + Cl*", "face": "ZrSi₂(021)", "about": "Part of a network of reactions for the thermal atomic layer deposition of ZrSi2 on itself. The slab was cut from the crystal at rev-vdW-DF2's lattice (a = 3.698, b = 14.789, c = 3.674 Å), and is 8.9 Å thick, with its lowest 56% of atoms held and Si outermost. In rev-vdW-DF2 it had the lowest surface energy, by only 2.8%, of 36 endings of 9 low-index faces that aren't polar, each in its smallest cell, at chemical potentials midway between those of the film's equilibria with its two neighbouring solids. In rev-vdW-DF2's tests of this slab with Cl, CO and an adatom, a finer k-mesh than the energies' moved an energy of adsorption by up to 0.02 eV (1.3%), a wider cell (where the site was the same) by 0.03 eV (2.3%), and more held layers by 0.10 eV (7.1%), where the percentages are of those energies' mean size. By rev-vdW-DF2's static energies this ending would take up more Si even at the film's Si-poor limit, so a lone fragment here binds to a face that would probably be partly covered.", "method": "Plane-wave PAW DFT in our DFT code. rev-vdW-DF2 made the structures and vibrations, from starts that learned potentials proposed, and r²SCAN+rVV10, optB88-vdW and RPBE are single points on those structures. optB88-vdW is close kin to rev-vdW-DF2, so their agreement shows little, and RPBE has no dispersion, so it binds large fragments too weakly. A star marks what is adsorbed. Each fragment is alone in its cell on a clean face, where a film that grows is crowded and rough. Energies are electronic, with no zero-point energy unless they say so. The slab is Zr18Si36, with its lowest 30 atoms held, in a cell of 0.92 nm² by 25 Å, with a dipole correction. Its k-mesh is 2×2 shifted for structures and 3×3 for energies, which are extrapolated from a Gaussian smearing of 0.2 eV. Each energy had a search for lower electronic states. rev-vdW-DF2's also tested for a magnet, and the other methods have spin only where it found one. Wavenumbers are with the slab held still, so by the reduced mass the stretch of a bond to one of its atoms is too low, by up to about half where that atom is much the lighter. Reactants and products are each at their lowest found, and apart, from runs that aren't among those timed here. Atoms count as bonded within 1.22 times the sum of their covalent radii plus 0.1 Å, and hollows of different stacking aren't told apart.", "search": "The learned potential PET-MAD began 18 scans and 40 guesses with the bonds half made, and refined the lowest, which it also tried at 24 other places. Another learned potential climbed from 32 copies of the lowest tops. DFT tried 3 of the lowest paths, and a lower one may exist. Moves between sites and conformers are taken to be faster than the step. One calculator jumped between all these structures, which is the likely cause of any warning on its trajectory's energy.", "known_errors": ["Against 15 barriers of small molecules on Ru, Rh, Ir and NiAl, derived from measurements (three are those of functionals that match molecular beams, one of them RPBE), the mean absolute error was 0.41 eV (46% of the mean size) in rev-vdW-DF2, 0.50 (55%) in r²SCAN+rVV10, 0.35 (39%) in optB88-vdW and 0.16 (18%) in RPBE. On average rev-vdW-DF2 put the 7 from the gas 0.56 eV (77%) too low, the 5 splittings on the surface 0.29 eV (31%) too low and the 3 recombinations 0.28 eV (22%) too high. In rev-vdW-DF2, 29 differences between them of over 0.2 eV (0.87 on average) were 58% off, and 86% had the right sign. So rev-vdW-DF2 missed our pass mark (0.2 eV and 25%, with differences under 50% off and 85% right in sign). RPBE met it. Trends between faces are barely tested. No measured case had a halogen, a precursor or a large ligand, or was on Mo or a silicide.", "A random 162 steps were searched again on PET-MAD alone, about three times as hard and from another seed. In rev-vdW-DF2 its top was over 0.1 eV lower (about 14% of a typical barrier) in 24, and that much higher in 11. Only 10 of the lower ones were converged saddles that lead to the products, and those were at most 0.5 eV lower.", "As a test of the program alone, VASP made r²SCAN+rVV10 single points on the same structures for 1099 steps of smaller fragments without spin. Its barriers differed from our DFT code's by a mean 0.004 eV (0.6% of their mean size), and by at most 0.03."], "outcome": "The top is a saddle that was converged on DFT's forces, with a negative curvature along its mode. DFT relaxations from its two sides gave the structures before and after it. Those could stop at 0.05 eV/Å, so either may be a shelf and no true minimum.", "top_above_the_reactants_eV": {"rev-vdW-DF2": 0.3, "r²SCAN+rVV10": 0.5, "optB88-vdW": 0.37, "RPBE": 0.5, "range": "0.20 eV, 48% of their mean size (0.20 eV without RPBE)"}, "reaction_energy_eV": {"rev-vdW-DF2": -0.67, "r²SCAN+rVV10": -0.72, "optB88-vdW": -0.58, "RPBE": -0.63, "range": "0.14 eV, 22% of their mean size (0.14 eV without RPBE)", "signs": "agree"}, "rates": {"about": "By transition-state theory, at kT/h over the highest in free energy of the top and the two sides, with no tunnelling, diffusion or count of equivalent paths. Where two fragments meet, a constant is per site, and is to be multiplied by both coverages. The adsorbate's atoms vibrate harmonically on a rigid slab, with imaginary modes and those under 50 cm⁻¹ raised to that, which understates the entropy of what is loosely bound.", "°C": [200, 300, 400], "forward": {"rev-vdW-DF2_zero_point_change_to_the_top_eV": -0.03, "rev-vdW-DF2_prefactor_over_the_top_at_300_°C_per_s": "1.4e+12", "log10_rate_constant_per_s": {"rev-vdW-DF2": [9.2, 9.7, 10.1], "r²SCAN+rVV10": [7.1, 8.0, 8.6], "optB88-vdW": [8.4, 9.1, 9.6], "RPBE": [7.1, 8.0, 8.6], "range": [2.1, 1.7, 1.5], "range_without_RPBE": [2.1, 1.7, 1.5]}}, "backward": {"rev-vdW-DF2_zero_point_change_to_the_top_eV": -0.02, "rev-vdW-DF2_prefactor_over_the_top_at_300_°C_per_s": "1.9e+12", "log10_rate_constant_per_s": {"rev-vdW-DF2": [2.1, 3.9, 5.2], "r²SCAN+rVV10": [-0.6, 1.7, 3.3], "optB88-vdW": [2.3, 4.0, 5.3], "RPBE": [0.4, 2.5, 4.0], "range": [2.9, 2.3, 2.0], "range_without_RPBE": [2.9, 2.3, 2.0]}}}, "in_rev-vdW-DF2": {"apart": {"SiCl3*": "Si to 1 Si; Cl to 1 Zr", "Cl*": "Cl to 1 Si and 1 Zr", "SiCl2*": "Si to 2 Si and 1 Zr"}, "along_the_path": {"before": {"eV_against_the_top_on_the_structures_mesh": -0.04, "parting_Cl1–Si2_Å": 2.34, "bonded": "Cl to 1 Zr (×2); Si to 2 Si"}, "top": {"eV_against_the_top_on_the_structures_mesh": 0.0, "parting_Cl1–Si2_Å": 2.75, "bonded": "Cl to 1 Zr (×2); Si to 2 Si"}, "after": {"eV_against_the_top_on_the_structures_mesh": -0.04, "parting_Cl1–Si2_Å": 3.29, "bonded": "Cl to 1 Zr (×2); Si to 2 Si"}}, "at_the_top": {"bonds_to_the_slab_Å": {"Cl1–Zr(s)": [2.58], "Si2–Si(s)": [2.4, 2.46], "Cl3–Zr(s)": [2.78]}, "own_bonds_Å": {"Si2–Cl3": 2.27, "Si2–Cl4": 2.08}, "bader_charge_e": -0.79, "bader_charges_e": {"Cl1": -0.63, "Si2": 1.25, "Cl3": -0.69, "Cl4": -0.72}, "work_function_eV": {"clean": 4.95, "with_it": 5.43}, "d_band_centre_of_the_bonded_atoms_when_clean_eV": 1.31, "largest_move_of_a_slab_atom_Å": 0.25, "wavenumbers_cm-1": "43i 65 76 99 105 126 149 196 199 246 317 504", "structure_Å": "Cl1 0.00 0.00 1.65; Si2 2.59 0.71 1.08; Cl3 1.92 2.76 1.76; Cl4 3.42 0.01 2.86; Zr(s) -0.30 0.32 -0.89; Si(s) 4.07 1.70 -0.53; Si(s) 2.12 -1.13 -0.48; Zr(s) 1.74 3.34 -0.96"}}, "run_times": ["a search for a fragment's poses with the learned potential PET-MAD (58 atoms): 340 s on 16 vCPUs (Intel Xeon).", "a search for a step's saddles with the learned potential PET-MAD (58 atoms): 721 s on 16 vCPUs (Intel Xeon).", "rev-vdW-DF2 search for a saddle and its ends in our DFT code, with the learned potential PET-MAD choosing the steps (58 atoms): 501 s on 16 vCPUs (Intel Xeon).", "rev-vdW-DF2 relaxation of a slab in our DFT code (54 atoms): 18 s on 16 vCPUs (AMD EPYC).", "rev-vdW-DF2 single point on a slab in our DFT code, with a search for lower electronic states, 3 runs (54 to 58 atoms): 11 to 396 s each on 16 vCPUs (AMD EPYC, Intel Xeon).", "r²SCAN+rVV10 single point on a slab in our DFT code, with a search for lower electronic states, 2 runs (54 to 58 atoms): 92 to 105 s each on 16 vCPUs (AMD EPYC, Intel Xeon).", "optB88-vdW single point on a slab in our DFT code, with a search for lower electronic states, 2 runs (54 to 58 atoms): 24 to 50 s each on 16 vCPUs (Intel Xeon).", "RPBE single point on a slab in our DFT code, with a search for lower electronic states, 2 runs (54 to 58 atoms): 16 to 22 s each on 16 vCPUs (AMD EPYC).", "searches for saddles and their ends with a learned potential, and not DFT (58 atoms): 14 s on one shared H100.", "rev-vdW-DF2 force constants of an adsorbate by finite differences in our DFT code (58 atoms): 336 s on 16 vCPUs (Intel Xeon)."]}